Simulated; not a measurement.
{"material": "Al₀.₆₈₇₅Ga₀.₃₁₂₅N/In₀.₂₅Al₀.₁₈₇₅Ga₀.₅₆₂₅N on GaN(0001)", "family": "junctions of wurtzite nitrides and oxides", "design": {"substrate": "GaN", "face": "0001", "first": "Al0.6875Ga0.3125N", "second": "In0.25Al0.1875Ga0.5625N"}, "method": "VASP, version 6.6.1. Each layer is strained to the substrate's lattice and relaxed in r²SCAN+rVV10, an alloy as one quasirandom cell of 32 atoms. Its band edges are HSE06's, plus the shift that spin–orbit coupling gives the valence edge at Γ in r²SCAN. An alloy's conduction edge is the centre of its lowest valley, by our own unfolding of the cell's states. A cubic alloy's valence edge comes from the centre of its cell's three top levels, which our own code splits again by the standard three-band formula, with the parent crystals' calculated splitting under that strain and the cell's own strength of spin–orbit coupling. A superlattice of the two, of 24 to 128 atoms and relaxed in r²SCAN, lines them up by the electrostatic potential at its inner atoms. Our own optimiser moves the atoms, and a step whose electrons don't converge is discarded and repeated with another algorithm.", "check_against_measurements": {"summary": "Against ten measured wurtzite junctions, all with GaN or ZnO as one side, changes in the barrier for holes were worse than predicting none. That comes from ScAlN on GaN, which missed a second-hand value (Jin et al., 2020, as quoted by Lonergan et al., 2026) by 0.79 eV. Our DFT code gives the same barrier within 0.01, and the cause is unchecked. Scandium was left out of these rules after that was seen. The other nine missed by 0.07 on average, where their measured barriers average only 0.11 and none is over 0.25, so they miss the bar too. Of four barriers for electrons, two came out at about half the measured value, and one at over twice it. Larger barriers are unchecked, and the gaps weren't scored.", "properties": {"barrier for electrons": {"bar": "missed, with only four measured junctions against the six needed, which were 0.18 eV off on barriers that average 0.33", "least_change_taken_as_resolved": "0.35 eV"}, "barrier for holes": {"bar": "missed, with an error in a change of 0.25 eV, or 0.09 without one junction with scandium, where predicting no change has 0.17 and the bar is half of that", "least_change_taken_as_resolved": "0.35 eV"}}, "failed": {"barrier for holes, counting one junction with scandium, which was then left out of the family": "an error in a change of 0.25 eV, against a bar of 0.09 and 0.17 for predicting no change"}}, "no_result": "The superlattice's relaxation did not settle.", "run_times": ["r²SCAN+rVV10 relaxation of a strained layer in VASP, 2 runs (32 atoms): 817 to 1,766 s each on 16 vCPUs (AMD EPYC).", "r²SCAN and HSE06 levels of a strained layer in VASP, 2 runs (32 atoms): 1,006 to 1,980 s each on 16 vCPUs (AMD EPYC, Intel Xeon).", "r²SCAN levels of a strained layer, without and with spin–orbit coupling, in VASP, 2 runs (32 atoms): 559 to 762 s each on 16 vCPUs (AMD EPYC, Intel Xeon).", "r²SCAN relaxation of the superlattice in VASP, 4 runs (96 atoms): 3,524 to 5,581 s each on 60 vCPUs (AMD EPYC)."]}